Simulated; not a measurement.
{"formula": "La7AgMn8O24", "space_group": "Pm-3m", "property": "orbital make-up of the electronic states", "method": {"name": "r²SCAN+U (U = 1.7 eV on Mn), with Löwdin's projections of the states", "program": "our DFT code", "known_error": "In our tests on eleven compounds of Cr to Ni, VASP's U, which acts on other orbitals than our DFT code's, gave the d states 1 to 9 points more of the valence edge, in one made the lowest empty state another band's, and moved the d states' centre up by up to 0.4 eV and the anion's p down by up to 0.6 in the five where those were compared, while another choice of orbitals often changes a share by 10 to 60% of itself."}, "notes": ["Our DFT code projects the states on free atoms' orbitals, made orthogonal by Löwdin's method, and our own script averages over energy, so counts and shares are approximate.", "A shell's centre is the mean energy of the middle 80% of its filled states, over all its element's atoms, and its marks are the means around their 10% and 90% points. Its count includes its share of the bonds, so a formally empty shell has one too.", "What a shell has below the lowest energy that is counted, as in the 2s bands of N, O and F, is left out, so its count can be short.", "Energies are from the Fermi level, and states are counted down to −12 eV. A shell may have gaps between its marks, so its centre is a mean and needn't be a level. Weight in a distant band can pull a mark far out, and the centre too.", "The U lowers the filled states of the shell that it acts on and raises the empty ones, so these figures depend on its size.", "Densities of states are of both spins, and are converged to about 5%, except beside narrow peaks and in dips. Those at the Fermi level are averaged over about 0.1 eV, so beside a steep edge they take in its tail.", "The rest of the states lies in shells that aren't named, such as most elements' outer s, or in no orbital, as between the atoms. Most metals' empty p shells aren't projected on, so their neighbours' counts and shares take in part of that weight.", "The d shell of La is wide enough to take in part of the neighbours' states, so its weight in the filled states and at the Fermi level can be too high.", "The f shell of La is empty in the free atom, so its count is mixed in from other states, and its weight in the filled states and at the Fermi level depends much on the projection.", "The remaining notes are on the crystal's structure and ground state.", "The search of magnetic orders also led to another form, with space group P4/mmm and 11.72 Å³ per atom, which is 3 meV per atom lower.", "r²SCAN+U can choose the wrong magnetic order, or give one to a crystal that really has none."], "caution": "The crystal's structure or ground state is in some doubt; see the notes after the results.", "values": {"filled_shells": {"Ag 4d": {"electrons_per_atom": 9.9, "centre_eV": -3.16, "lower_mark_eV": -4.4, "upper_mark_eV": -2.2}, "La 5d": {"electrons_per_atom": 1.1, "centre_eV": -4.54, "lower_mark_eV": -6.5, "upper_mark_eV": -2.5}, "La 4f": {"electrons_per_atom": 0.2, "centre_eV": -3.51, "lower_mark_eV": -6.0, "upper_mark_eV": -2.2}, "Mn 3d": {"electrons_per_atom": 4.9, "centre_eV": -4.67, "lower_mark_eV": -6.8, "upper_mark_eV": -1.6}, "O 2p": {"electrons_per_atom": 4.9, "centre_eV": -4.25, "lower_mark_eV": -6.6, "upper_mark_eV": -2.3}}, "states_at_the_fermi_level_per_eV_per_atom": 0.078, "mean_states_per_eV_per_atom_in_ranges_from_the_fermi_level": {"−1.5 to 0 eV": 0.093, "−0.3 to 0 eV": 0.079, "0 to 0.3 eV": 0.084, "0 to 1.5 eV": 0.093}, "shares_at_the_fermi_level_percent": {"Mn 3d": 53, "O 2p": 39, "the rest": 7}, "states_at_the_fermi_level_per_eV_per_atom_of_its_element": {"Ag 4d": 0.001, "La 5d": 0.002, "La 4f": 0.001, "Mn 3d": 0.21, "O 2p": 0.05}}, "structure": {"cell": {"a": 7.76}, "sites": [["Ag", "1a", 0, 0, 0], ["La", "1b", 0.5, 0.5, 0.5], ["La", "3c", 0, 0.5, 0.5], ["La", "3d", 0.5, 0, 0], ["Mn", "8g", 0.2487, 0.2487, 0.2487], ["O", "12i", 0, 0.2598, 0.2598], ["O", "12j", 0.5, 0.2519, 0.2519]], "relaxed_in": "r²SCAN+U (U = 1.7 eV on Mn)", "starting_structure": "a calculated one from the Open Quantum Materials Database"}, "ground_state": {"method": "r²SCAN+U", "program": "our DFT code", "energy_above_hull_meV_per_atom": 27, "magnetic_order": "ferromagnetic"}, "notes_on_the_results": {"notes": ["Within 1.5 eV of the Fermi level the density of states, per eV and atom and averaged over about 0.1 eV, is highest (0.13) at −0.80 eV. Within 1.5 eV of the Fermi level it is lowest (0.055) at the lower end of that range.", "The remaining notes are on the crystal's structure and ground state.", "The Mn ions lie on a symmetry axis and, by a rough count from the net moment, may have their d level partly filled, and no run started from a Jahn–Teller distortion that alternates from ion to ion. So r²SCAN+U could have missed a gap that needs such a distortion, or an order of the orbitals or charges.", "The electrons with a U may settle in several states, and this is the lowest that a search found in this cell.", "The crystal comes out as a metal with its U, which suits insulators: a U favours moments, and an order of charges or orbitals that would open a gap can be missed."]}, "run_times": {"this_property": ["Our DFT code, r²SCAN+U single point with density of states (40 atoms, 5×5×5 k-mesh, 9×9×9 k-mesh for the density of states, spin-polarised): 2.0 min on 16 vCPUs (Intel Xeon)."]}}